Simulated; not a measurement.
{"formula": "KEuGeS4", "space_group": "P2_1", "property": "the optical frequencies, with the atoms that move in each", "method": {"name": "lattice dynamics at Γ, starting from the crystal as relaxed in r²SCAN+rVV10", "program": "our DFT code", "run_in": "r²SCAN+rVV10", "as_run": ["Our DFT code calculated the vibrations at Γ from displacements in r²SCAN+rVV10, for the relaxed crystal, in its magnetic order."], "in_general": "The harmonic frequencies at the zone centre of the primitive cell are calculated in the ground state's own method and magnetic order, for a metal or an insulator. They leave out the longitudinal shift, anharmonicity and the rest of the zone, so they can't show that a crystal is stable. Against 15 or more crystals' measurements, r²SCAN's and HSE06's highest frequency was typically 2 or 3% off, more if soft. Our DFT code gives the force constants, or VASP the forces on displaced atoms, from which our own scripts take them. The scripts impose the crystal's symmetry and the acoustic sum rule, and find the modes.", "caveats": ["The ground state's runs didn't search the filling of the open d or f shell, so a state of lower energy, perhaps with a gap, may have been missed."]}, "notes": ["Our DFT code calculated the vibrations at Γ from displacements in r²SCAN+rVV10, for the relaxed crystal, in its magnetic order."], "values": {"lowest_optical_vibration_at_Γ_in_cm⁻¹": 68, "highest_vibration_at_Γ_without_the_longitudinal_shift_in_cm⁻¹": 408}, "structure": {"cell": {"a": 6.617, "b": 6.665, "c": 8.522, "beta": 107.71}, "sites": [["K", "2a", 0.2359, 0, 0.4363], ["Eu", "2a", 0.2657, 0.9743, 0.9426], ["Ge", "2a", 0.2807, 0.5188, 0.1831], ["S", "2a", 0.0742, 0.5726, 0.9283], ["S", "2a", 0.0844, 0.5243, 0.3478], ["S", "2a", 0.4739, 0.2568, 0.7704], ["S", "2a", 0.4786, 0.246, 0.212]], "relaxed_in": "r²SCAN+rVV10", "starting_structure": "a measured one from the Crystallography Open Database"}, "notes_on_the_results": {"notes": ["Optical vibrations at Γ in cm⁻¹, each with the element that has the largest share of its kinetic energy: 68 (47% Eu), 71 (66% K), 73 (45% K), 76 (62% Eu), 76 (44% Eu), 81 (55% K), 81 (31% S), 95 (41% S), 103 (48% K), 106 (44% K), 114 (41% Eu), 117 (66% S), 119 (80% S), 125 (44% K), 133 (45% K), 133 (33% K), 137 (28% K), 143 (96% S), 145 (58% S), 166 (85% S), 175 (92% S), 182 (85% S), 191 (91% S), 194 (91% S), 202 (90% S), 221 (91% S), 224 (84% S), 228 (82% S), 229 (87% S), 236 (90% S), 243 (92% S), 371 (92% S), 373 (70% S), 374 (75% S), 375 (99% S), 390 (69% S), 392 (69% S), 406 (68% S), 408 (68% S).", "Each element's frequency in cm⁻¹, if one of its atoms moved in every primitive cell, all in step, with the other atoms held, as a root mean square over sites and directions: K 102, Eu 107, Ge 244 and S 246. The root mean square of all the frequencies at Γ, with the three acoustic ones as zero, is 215 cm⁻¹."]}, "run_times": {"this_calculation": ["Our DFT code, r²SCAN+rVV10 finite-difference Γ-point phonons with their ground state (14 atoms, 240 k-points, spin-polarised): 3.9 h on 16 vCPUs (Intel Xeon)."]}}